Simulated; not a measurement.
{"formula": "BaCdIn2Cl6", "space_group": "R-3", "property": "relaxed structure and formation energy", "method": {"name": "r²SCAN+rVV10", "program": "dft"}, "notes": ["A learned potential took the relaxation's first steps, and DFT finished it. No distortion of lower symmetry was looked for, except any that an order of spins or orbitals brings, so the crystal may be unstable against one.", "The hull is built from a list of measured and predicted phases of these elements, in the same method. Most of those were relaxed by a learned potential and then loosely by DFT, which in a few left the potential's cell as it was.", "The formation energy is relative to bcc Ba, hcp Cd, fcc In and Cl₂ molecules.", "Our list of phases has no other structure of this formula, so none was compared.", "The gap of a halide in r²SCAN+rVV10 is typically 25 to 35% too narrow, by our tests."], "caution": "Some of these results are doubtful; see the notes after them.", "structure": {"cell": {"a": 8.01, "c": 16.743}, "sites": [["Ba", "3a", 0, 0, 0], ["Cd", "3b", 0, 0, 0.5], ["In", "6c", 0, 0, 0.274], ["Cl", "18f", 0.0429, 0.2808, 0.5931]], "relaxed_in": "r²SCAN+rVV10", "before_relaxation": {"source": "a calculated one from the Alexandria database", "space_group": "R3", "cell": {"a": 7.77, "c": 19.371}, "sites": [["Ba", "3a", 0, 0, 0], ["Cd", "3a", 0, 0, 0.4978], ["In", "3a", 0, 0, 0.2868], ["In", "3a", 0, 0, 0.784], ["Cl", "9b", 0.0092, 0.4109, 0.2318], ["Cl", "9b", 0.0853, 0.7043, 0.0733]]}}, "values": {"formation_energy_eV_per_atom": -1.664, "energy_above_hull_meV_per_atom": 83, "cohesive_energy_eV_per_atom": 3.34, "band_gap_eV": 3.34, "gap_is_direct": false, "least_direct_gap_eV": 3.51, "density_g_per_cm3": 3.71, "volume_Å3_per_atom": 31.01, "magnetic_order": "none", "dimensions_of_bonding": 3, "is_polar": false, "nearest_neighbours_Å": {"Cd–Cl": 2.61, "Ba–Cl": 3.05, "In–Cl": 3.06}, "neighbours": {"Ba": "6 Cl at 3.05 Å", "Cd": "6 Cl at 2.61 Å [CdCl₆ octahedron]", "In": "6 Cl (3 at 3.06 and 3 at 3.25 Å)", "Cl": "1 Cd at 2.61 Å, 1 Ba at 3.05 Å and 2 In at 3.06 and 3.25 Å"}, "shortest_distances_of_other_pairs_Å": {"Cd–In": 3.78}, "lowest_mixture_of_other_formulas": [{"formula": "CdInCl3", "space_group": "Pnma", "share_of_atoms": 0.5, "formation_energy_eV_per_atom": -1.271, "structure_is_by_analogy": true}, {"formula": "BaCl2", "space_group": "Pnma", "share_of_atoms": 0.3, "formation_energy_eV_per_atom": -3.03, "structure_is_from": "the Materials Project"}, {"formula": "In7Cl9", "space_group": "Pa-3", "share_of_atoms": 0.178, "formation_energy_eV_per_atom": -1.137, "structure_is_from": "the Materials Project"}, {"formula": "In", "share_of_atoms": 0.022}], "energy_above_that_mixture_meV_per_atom": 83}, "notes_on_the_results": {"notes": ["The crystal's relaxation moved far from the starting structure.", "The crystal's relaxation began in space group R3 with 10 atoms in the primitive cell, and ended within 0.03 Å of the higher symmetry of space group R-3.", "Through its 6 Cl, Ba shares edges with 6 In, and corners with 6 Cd. Through its 6 Cl, Cd shares faces with 2 In, and corners with 6 Ba and 6 In. Through its 6 Cl, In shares a face with 1 Cd, edges with 3 Ba and 3 In, and corners with 3 Cd.", "No moments survive from a start with parallel spins.", "The band gap is indirect, from the zone-boundary point k = (0, 0, 1.5) to the zone-boundary point k = (0, 0.5, 1). The least direct gap lies at a point near k = (0, 0, 1.33). Here k is in the reciprocal axes of the conventional cell."], "on_the_method": {"known_error": "On compounds with a large volume per atom in our tests, it missed measured formation enthalpies by 0.06 eV per atom and volumes by 1.7% on average. Its competing phases and elements may have used any of our builds. Put on one zero, their energies agreed within 0.13 meV per atom in nine of ten, but about one magnetic run in fifty ended in another state."}}, "run_times": {"relaxation_and_ground_state": ["The learned potential PET-MAD, first guess at the structure, which DFT may not use (10 atoms): 8 s on 4 vCPUs (AMD EPYC).", "r²SCAN+rVV10 single point (10 atoms, 3×3×3 k-mesh, spin-polarised): 20 s on 4 vCPUs (Intel Xeon).", "r²SCAN+rVV10 relaxation (10 atoms, 3×3×3 k-mesh, 11 steps): 40 s on 4 vCPUs (Intel Xeon).", "r²SCAN+rVV10 relaxation, 2 runs (10 atoms): 11 s (5×5×5 k-mesh, 2 steps) and 15 s (50 k-points, 5 steps) on 16 vCPUs (Intel Xeon).", "r²SCAN+rVV10 single point with band energies (10 atoms, 50 k-points, bands at 48 k-points): 14 s on 16 vCPUs (Intel Xeon).", "r²SCAN+rVV10 single point with band energies, 2 runs (10 atoms, 50 k-points): 15 s (bands at 7 k-points) and 20 s (bands at 26 k-points) on 4 vCPUs (Intel Xeon).", "Together these used 18 vCPU-minutes."]}}